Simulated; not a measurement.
{"formula": "Sc5NbN6", "space_group": "C2/m", "property": "orbital make-up of the electronic states", "method": {"name": "r²SCAN, with Löwdin's projections of the states", "program": "our DFT code", "known_error": "In our tests on 61 crystals, our DFT code and VASP agreed within 0.05 eV on a centre and 1 point on a share nine times in ten, but another choice of orbitals often changes a share by 10 to 60% of itself, and typically moves a centre by 0.1 eV, or by 0.3 for an early metal's d and 0.7 for a metal's p."}, "notes": ["Our DFT code projects the states on free atoms' orbitals, made orthogonal by Löwdin's method, and our own script averages over energy, so counts and shares are approximate.", "A shell's centre is the mean energy of the middle 80% of its filled states, over all its element's atoms, and its marks are the means around their 10% and 90% points. Its count includes its share of the bonds, so a formally empty shell has one too.", "What a shell has below the lowest energy that is counted, as in the 2s bands of N, O and F, is left out, so its count can be short.", "Energies are from the Fermi level, and states are counted down to −12 eV. A shell may have gaps between its marks, so its centre is a mean and needn't be a level. Weight in a distant band can pull a mark far out, and the centre too.", "Densities of states are of both spins, and are converged to about 5%, except beside narrow peaks and in dips. Those at the Fermi level are averaged over about 0.1 eV, so beside a steep edge they take in its tail.", "The rest of the states lies in shells that aren't named, such as most elements' outer s, or in no orbital, as between the atoms. Most metals' empty p shells aren't projected on, so their neighbours' counts and shares take in part of that weight.", "The d shell of Sc is wide enough to take in part of the neighbours' states, so its weight in the filled states and at the Fermi level can be too high."], "structure": {"cell": {"a": 5.471, "b": 9.471, "c": 5.47, "beta": 109.46}, "sites": [["Sc", "2a", 0, 0, 0], ["Sc", "4g", 0, 0.3324, 0], ["Sc", "4h", 0, 0.1667, 0.5], ["Nb", "2d", 0, 0.5, 0.5], ["N", "4i", 0.256, 0, 0.7459], ["N", "8j", 0.2451, 0.3368, 0.7452]], "relaxed_in": "r²SCAN", "starting_structure": "a calculated one from the Alexandria database"}, "values": {"filled_shells": {"Sc 3d": {"electrons_per_atom": 1.5, "centre_eV": -4.04, "lower_mark_eV": -5.9, "upper_mark_eV": -1.2}, "Nb 4d": {"electrons_per_atom": 3.1, "centre_eV": -4.59, "lower_mark_eV": -6.2, "upper_mark_eV": -0.7}, "N 2p": {"electrons_per_atom": 4.2, "centre_eV": -4.38, "lower_mark_eV": -5.9, "upper_mark_eV": -3.0}}, "states_at_the_fermi_level_per_eV_per_atom": 0.22, "mean_states_per_eV_per_atom_in_ranges_from_the_fermi_level": {"−1.5 to 0 eV": 0.11, "−0.3 to 0 eV": 0.19, "0 to 0.3 eV": 0.26, "0 to 1.5 eV": 0.27}, "shares_at_the_fermi_level_percent": {"Sc 3d": 45, "Nb 4d": 33, "N 2p": 19, "the rest": 3}, "states_at_the_fermi_level_per_eV_per_atom_of_its_element": {"Sc 3d": 0.24, "Nb 4d": 0.88, "N 2p": 0.086}}, "ground_state": {"method": "r²SCAN", "program": "our DFT code", "energy_above_hull_meV_per_atom": 23, "magnetic_order": "none"}, "notes_on_the_results": {"notes": ["Within 1.5 eV of the Fermi level the density of states, per eV and atom and averaged over about 0.1 eV, is highest (0.37) at +0.65 eV. It stays above half of that from −0.18 to +1.08 eV. Within 1.5 eV of the Fermi level it is lowest (0.026) at the lower end of that range."]}, "run_times": {"this_property": ["Our DFT code, r²SCAN single point with density of states (12 atoms, 448 k-points, 2,925-point k-mesh for the density of states): 33 s on 16 vCPUs (AMD EPYC)."]}}